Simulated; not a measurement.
{"formula": "In2Se3", "space_group": "P6_1", "property": "pair of antisites", "of": {"defect": "In and Se on each other's sites", "charge": 0}, "method": {"name": "r²SCAN+rVV10 supercell, relaxed in a fixed cell", "program": "dft", "known_error": "It wasn't checked against measurement; in seven tests a larger cell changed it by up to 0.34 eV, and may change it by more where the two atoms aren't neighbours or leave their sites."}, "notes": ["Only the neutral defect was calculated, though in a crystal with a gap a charged one may cost less.", "An element's sites are numbered in the order in which the structure lists them.", "The remaining notes are on the crystal's structure and ground state.", "The gap in r²SCAN+rVV10 is typically 20 to 30% too narrow, by our tests."], "structure": {"cell": {"a": 7.192, "c": 19.346}, "sites": [["In", "6a", 0.0096, 0.3109, 0], ["In", "6a", 0.0167, 0.6717, 0.1389], ["Se", "6a", 0.0305, 0.6643, 0.3514], ["Se", "6a", 0.0418, 0.6946, 0.0029], ["Se", "6a", 0.0748, 0.346, 0.1462]], "relaxed_in": "r²SCAN+rVV10", "starting_structure": "a measured one from the Crystallography Open Database"}, "values": {"energy_to_exchange_two_nearby_atoms_eV": null}, "ground_state": {"method": "r²SCAN+rVV10", "program": "dft", "energy_above_hull_meV_per_atom": 0, "magnetic_order": "none"}, "notes_on_the_results": {"notes": ["Its energy isn't settled. Of the 65 atoms over 5.0 Å away, it moves 1 by more than the 0.5 Å that is allowed. The largest such move is Se's 0.65 Å, so the supercell may be too small for it, or the crystal unstable. In a supercell of 90 atoms that repeats every 12.5 Å, the calculation gave 2.96 eV for the exchange of In2–Se2 (2.60 Å). A lone swap's energy in this crystal may be very different, so nothing here counts as a value. A learned potential (PET-OMat) gave DFT its first guess."]}, "run_times": {"this_property": ["The learned potential PET-OMat, relaxations of a supercell with an antisite pair (90 atoms, 9 defect positions): 2.8 min on 16 vCPUs (AMD EPYC).", "r²SCAN+rVV10 relaxation in a fixed cell, 12 runs (90 atoms, 4 k-points): from 1.9 min (8 steps) to 6.7 min (23 steps) on 16 vCPUs (AMD EPYC), summing to 46 min.", "r²SCAN+rVV10 single point, 23 runs (90 atoms): from 73 s (4 k-points, spin-polarised) to 2.7 min (18 k-points) on 16 vCPUs (AMD EPYC), summing to 43 min.", "r²SCAN+rVV10 single point (30 atoms, 12 k-points): 33 s on 4 vCPUs (AMD EPYC).", "Together these used 25 vCPU-hours.", "Its runs, timed or not, include those on the perfect crystal."]}}